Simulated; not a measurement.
{"formula": "Ba2H3At", "space_group": "P-3m1", "property": "spin–orbit splittings at the band edges", "method": {"name": "r²SCAN with spin–orbit coupling", "program": "dft", "known_error": "In our tests on 11 semiconductors with no atom heavier than tellurium, r²SCAN's split-off energies were typically 5% under the measured ones (in Carrier and Wei, arXiv:cond-mat/0403409), while its gaps are usually too narrow, and its spin splittings have had only one test against measurement (Sakano et al., arXiv:1205.3005)."}, "notes": ["The bands, and so the gap, were made self-consistent with spin–orbit coupling, with no atom moved.", "The crystal has an inversion, which with time reversal keeps every level twofold, so no band's spins are split.", "Coordinates of k are in the reciprocal axes of the conventional cell.", "The remaining notes are on the crystal's structure and ground state.", "Nearly all the compounds of At from which the hull is built are copies of like elements' compounds, so a missing competing phase is likelier than usual.", "Spin–orbit coupling, left out unless a result names it, is strong in At. In our r²SCAN tests it raised four astatides' formation energies by 0.2 eV per At atom, lowered KAtF₄'s by as much, and narrowed the astatides' gaps by up to 0.9 eV.", "The gap in r²SCAN is typically 20 to 30% too narrow, by our tests."], "values": {"r²SCAN_gap_without_the_coupling_eV": 2.75, "r²SCAN_gap_with_the_coupling_eV": 2.74, "valence_top_at": "A", "conduction_bottom_at": "near k = (0.15, 0.15, 0.5)", "valence_spin_splitting_meV": 0, "valence_spin_splitting_coefficient_α_eV_Å": 0, "conduction_spin_splitting_meV": 0, "conduction_spin_splitting_coefficient_α_eV_Å": 0}, "structure": {"cell": {"a": 4.533, "c": 8.275}, "sites": [["Ba", "2d", "1/3", "2/3", 0.1794], ["H", "1a", 0, 0, 0], ["H", "2d", "1/3", "2/3", 0.8592], ["At", "1b", 0, 0, 0.5]], "relaxed_in": "r²SCAN", "starting_structure": "a guess, made by putting other elements into another crystal's structure, with its cell estimated from like compounds, by learned potentials and a fit to DFT's volumes"}, "ground_state": {"method": "r²SCAN", "program": "dft", "energy_above_hull_meV_per_atom": 0, "magnetic_order": "none"}, "notes_on_the_results": {"notes": ["Without the coupling, neither edge is a threefold level that lies clear of the other bands, so no split-off energy is given."]}, "run_times": {"this_property": ["r²SCAN+SOC single point with band energies (6 atoms, 75 k-points, with a search for the band edges over many further k-points): 42 s on 16 vCPUs (Intel Xeon)."]}}